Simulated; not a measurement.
{"formula": "Zr6Sn2Si", "space_group": "P-62m", "property": "electric field gradients and quadrupole couplings", "method": {"name": "r²SCAN", "program": "dft", "known_error": "In our tests on 74 crystals, 83 quadrupole couplings of various elements lay typically 10% from the measured ones, and within 25% four times in five, though small ones can be far off."}, "notes": ["The gradients are for atoms at rest. Vzz is the tensor's principal value of largest size. A coupling is the size of eQVzz/h, for the isotope's tabulated quadrupole moment Q (Stone, IAEA, INDC(NDS)-0833, 2021). A site's number counts its element's sites in the structure's order.", "Spin–orbit coupling is left out, which can move the gradients at and beside Sn. In our tests it moved some heavy elements' by next to nothing, and Bi's in Bi₂Se₃ by over half."], "caution": "Some of these results are doubtful; see the notes after them.", "structure": {"cell": {"a": 7.677, "c": 3.865}, "sites": [["Zr", "3f", 0.2441, 0, 0], ["Zr", "3g", 0.6079, 0, 0.5], ["Sn", "2c", "1/3", "2/3", 0], ["Si", "1b", 0, 0, 0.5]], "relaxed_in": "r²SCAN", "starting_structure": "a guess, made by putting other elements into another crystal's structure, and relaxing or resizing it with learned potentials"}, "values": {"sites": {"Zr1": {"Vzz_1e21_V_per_m2": -2.2, "asymmetry": 0.7, "Vzz_axis": "at right angles to c", "isotope": "91Zr", "quadrupole_coupling_size_MHz": 9.38, "highest_NQR_line_MHz": 2.61}, "Zr2": {"Vzz_1e21_V_per_m2": 3.93, "asymmetry": 0.17, "Vzz_axis": "at right angles to c", "isotope": "91Zr", "quadrupole_coupling_size_MHz": 16.7, "highest_NQR_line_MHz": 4.99}, "Sn": {"Vzz_1e21_V_per_m2": 11.9, "asymmetry": 0.0}, "Si": {"Vzz_1e21_V_per_m2": -2.15, "asymmetry": 0.0}}}, "ground_state": {"method": "r²SCAN", "program": "dft", "energy_above_hull_meV_per_atom": 0, "magnetic_order": "none"}, "notes_on_the_results": {"notes": ["At Sn and Si, a coarser mesh of k-points may change the gradient by up to a quarter, or by 0.04 × 10²¹ V/m² where it is small."]}, "run_times": {"this_property": ["r²SCAN single point with electric field gradients (9 atoms, 2,541 k-points): 20 s on 16 vCPUs (AMD EPYC).", "r²SCAN single point with electric field gradients (9 atoms, 1,377 k-points): 42 s on 4 vCPUs (AMD EPYC).", "Together these used 8.1 vCPU-minutes."]}}